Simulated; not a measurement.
{"formula": "Sc2Mn4Co3C3", "space_group": "C2/c", "property": "electric field gradients and quadrupole couplings", "method": {"name": "r²SCAN", "program": "dft", "known_error": "In our tests on 74 crystals, none a known magnet or with a U, 83 quadrupole couplings lay typically 10% from the measured ones, but small ones can be far off, and in four salts with nearly degenerate d orbitals Fe's Mössbauer splittings were mostly 1.6 to 3 times too large."}, "notes": ["The gradients are for atoms at rest. Vzz is the tensor's principal value of largest size. A coupling is the size of eQVzz/h, for the isotope's tabulated quadrupole moment Q (Stone, IAEA, INDC(NDS)-0833, 2021). A site's number counts its element's sites in the structure's order.", "The gradients are those of the magnetic state, whose order, uneven filling of the orbitals or slight distortion can give a site a gradient or an asymmetry that the structure's symmetry forbids. Where it makes a site's atoms differ, the largest is given. An NQR line leaves out the hyperfine field of that order, which would split it.", "The remaining notes are on the crystal's structure and ground state.", "r²SCAN puts the magnetic metals Cr, Fe and Co too low in energy beside many of their compounds, so one that has been made can seem unstable, most of all where that element is among its competing phases.", "r²SCAN can give a metal moments that are too large, or that the real one lacks, and can choose the wrong order."], "caution": "Some of these results are doubtful; see the notes after them.", "values": {"sites": {"Sc": {"Vzz_1e21_V_per_m2": 1.82, "asymmetry": 0.83, "Vzz_axis": "at 64° to its shortest bond (to C)", "isotope": "45Sc", "quadrupole_coupling_size_MHz": 9.68, "highest_NQR_line_MHz": 1.92}, "Mn1": {"Vzz_1e21_V_per_m2": -1.98, "asymmetry": 0.83, "isotope": "55Mn", "quadrupole_coupling_size_MHz": 15.8, "highest_NQR_line_MHz": 4.3}, "Mn2": {"Vzz_1e21_V_per_m2": -2.1, "asymmetry": 0.77, "isotope": "55Mn", "quadrupole_coupling_size_MHz": 16.7, "highest_NQR_line_MHz": 4.6}, "Co1": {"Vzz_1e21_V_per_m2": 6.46, "asymmetry": 0.24, "isotope": "59Co", "quadrupole_coupling_size_MHz": 65.6, "highest_NQR_line_MHz": 14.0}, "Co2": {"Vzz_1e21_V_per_m2": 6.74, "asymmetry": 0.15, "isotope": "59Co", "quadrupole_coupling_size_MHz": 68.5, "highest_NQR_line_MHz": 14.6}, "C1": {"Vzz_1e21_V_per_m2": -0.78, "asymmetry": 0.61}, "C2": {"Vzz_1e21_V_per_m2": 0.75, "asymmetry": 0.2}}}, "structure": {"cell": {"a": 8.752, "b": 5.067, "c": 12.785, "beta": 103.41}, "sites": [["Sc", "8f", 0.0416, 0.0816, 0.8819], ["Mn", "8f", 0.1101, 0.4066, 0.0803], ["Mn", "8f", 0.2278, 0.4211, 0.4198], ["Co", "4e", 0, 0.4224, 0.25], ["Co", "8f", 0.2532, 0.3379, 0.7487], ["C", "4c", 0.25, 0.25, 0], ["C", "8f", 0.0882, 0.2641, 0.5001]], "relaxed_in": "r²SCAN", "starting_structure": "a calculated one from the Open Quantum Materials Database"}, "ground_state": {"method": "r²SCAN", "program": "dft", "energy_above_hull_meV_per_atom": 124, "magnetic_order": "antiferromagnetic"}, "notes_on_the_results": {"notes": ["At Mn1, Mn2, Co1, Co2, C1 and C2, a coarser mesh of k-points may change the gradient by up to a quarter, or by 0.04 × 10²¹ V/m² where it is small.", "Where the asymmetry is near 1, Vzz's sign and axis say little."]}, "run_times": {"this_property": ["r²SCAN single point with electric field gradients, 2 runs (24 atoms, spin-polarised): 2.4 min (363 k-points) and 10 min (672 k-points) on 16 vCPUs."]}}